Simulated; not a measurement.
{"formula": "DyOF", "space_group": "R-3m", "property": "point defect", "of": {"defect": "Tm on Dy's site"}, "method": {"name": "r²SCAN supercell at one k-point, searched from several starting structures in PBEsol, corrected for its size, and set against HSE06's band edges, with the 4f electrons of Tm held in the core, as many as Tm³⁺ has", "program": "VASP 6.6.1, with our DFT code for the band edges and the permittivity, and pydefect 0.10.1 for the correction", "known_error": "This sort of defect wasn't checked systematically, but donors' levels deeper than 0.1 eV were 0.4 eV from measured ones on average, and anion vacancies' 0.6 eV; any level at which the 4f shell of Tm gains or loses an electron is missing, and so is any charge that needs one; formation energies were 0.5 eV off for Schottky and Frenkel pairs, nearly all in halides, and a like calculation of neutral oxygen vacancies was 0.8 eV off."}, "notes": ["Charges from +2 to −2 were calculated, in a supercell of 66 atoms whose images lie 10.0 Å apart. There, at one mean-value k-point, away from Γ, VASP relaxed 15 defect structures with PBEsol, and then, with r²SCAN, the best at each charge that the defect held. A relaxation stops, often at its first step in the second functional, once it is predicted to gain under 4 meV more in the first or 8 meV in the second, and that gain is counted. One that runs out of steps may have up to 50 meV left. The size correction (after Kumagai and Oba) uses a static permittivity of 11.8 to 12.5 by axis.", "Aligned by the mean electrostatic potential, HSE06's valence-band top lies 0.73 eV below r²SCAN's, and its conduction-band bottom 0.37 eV above r²SCAN's, whose gap is 5.56 eV with the supercell's settings. The 4f electrons of Dy are held in the core, so any band edge, level or trapping that they would bring is left out. Unless it is said below, a deep level stays put while those edges move, so its depth changes by that edge's shift.", "The 4f electrons of Tm are held in the core, so any band edge, level or trapping that they would bring is left out.", "F₂ and O₂ are taken as no richer than at 1000 K and 1 bar, and all else is at 0 K.", "An electron that might trap itself beside it wasn't sought. Only the nearest neighbours are listed, so longer bonds may be left out. HSE06 often makes so wide a gap too narrow, by a few tenths of an eV or, in the widest, by over 2 eV, so levels may lie further from one edge or both than is given, and one just inside the true gap may be missed. The edges' error also passes into the formation energies of charged states, and of those with a shallow or localised carrier.", "The remaining notes are on the crystal's structure and ground state.", "Dy is calculated as trivalent, with its 4f electrons held in the core, so their moment and levels are left out. Its PAW file is pslibrary's, regenerated with an added f projector that was set by agreement with VASP.", "The gap in r²SCAN is usually too narrow, but the 4f levels that are left out, above all Pr's and Tb's, can really lie inside a wide gap, and make the real one narrower still."], "caution": "Some of these results are doubtful; see the notes after them.", "structure": {"cell": {"a": 3.789, "c": 18.845}, "sites": [["Dy", "6c", 0, 0, 0.2417], ["O", "6c", 0, 0, 0.1213], ["F", "6c", 0, 0, 0.3696]], "relaxed_in": "r²SCAN", "starting_structure": "a calculated one from the Materials Project"}, "values": {"host_band_gap_eV": 6.66, "stable_charges": [0], "further_charges_may_be_stable": true, "transition_levels": [], "formation_energy_with_fermi_level_at_valence_band_top_eV": {"0": 0.06}, "formation_energy_with_fermi_level_in_mid_gap_eV": 0.06, "growth_for_these_energies": {"favours_the_defect": "most", "chemical_potentials_from_elements_at_0_K_eV": {"Tm": -8.55, "Dy": -8.39}, "in_equilibrium_with": ["solid TmOF from the Materials Project"]}}, "ground_state": {"method": "r²SCAN", "program": "our DFT code", "energy_above_hull_meV_per_atom": 0, "magnetic_order_without_4f_moments": "none"}, "notes_on_the_results": {"notes": ["At a charge of 0, it has 4 O at 2.23 Å and 4 F at 2.40 to 2.43 Å, where Dy had 4 O at 2.26 Å and 4 F at 2.42 Å. At a charge of −2, it has 4 O at 2.20 to 2.24 Å and 4 F at 2.38 to 2.44 Å, where Dy had 4 O at 2.26 Å and 4 F at 2.42 Å. At a charge of +1 the defect has the localised hole. It is shared by two O, which close from 2.75 to 2.36 Å and hold 40% and 37% of its orbital.", "The following capture's numbers are only for information, and aren't settled, since the energy of one of its two charges isn't. At a charge of +1 the defect can capture an electron from the conduction-band bottom, which frees 5.66 eV. The atoms then move, by 3.9 amu^½ Å in mass-weighted distance, and give 1.70 eV to phonons, so the emission peaks at 3.97 eV. Of that relaxation, 0.44 eV is the correction for the cell's size, mostly for the ions' polarisation beyond it. The motion and its forces are only those within the cell. By the forces that set off that motion, the phonons' mean energy is 47 meV, and so the Huang–Rhys factor is 36. That makes the band 0.67 eV wide at half its height in the cold, and 0.78 eV at 300 K. The two states' parabolas cross 2.3 eV up, which is the classical barrier to capture without light. Any error in HSE06's gap passes into these energies.", "At a charge of −2, but for the move of the conduction-band bottom to HSE06's, electrons are bound hardly more deeply than in the perfect crystal, if at all, and may lie on the host. So that charge isn't counted. A hole traps itself beside it by 1.00 eV, and in the perfect crystal by 0.93 eV, so the defect hardly binds it, and the energy and levels at a charge of +1 aren't counted. Whether a charge more negative than 0 is stable isn't known, since that turns on an energy that this method can't give.", "These numbers aren't settled, and are only for information. With the Fermi level at the valence-band top, the formation energy came out at −0.94 eV at a charge of +1, 6.29 eV at −1 and 12.43 eV at −2. A localised carrier's energy is from an orbital of the distorted cell without it, and moves with its band edge from r²SCAN to HSE06. Counted from the valence-band top, the runs put the level (+1/0) at 1.00 eV and the level (0/−2) at 6.19 eV."]}, "run_times": {"this_property": ["Our DFT code, r²SCAN single point (6 atoms, 108 k-points): 5 s on 4 vCPUs (Intel Xeon).", "Our DFT code, HSE06 single point with band energies (6 atoms, 64 k-points, bands at 2 k-points): 18 s on 16 vCPUs (AMD EPYC).", "Our DFT code, r²SCAN single point with band energies (6 atoms, 256 k-points, bands at 4 k-points): 9 s on 4 vCPUs (AMD EPYC).", "Our DFT code, r²SCAN DFPT Γ-point phonons, permittivity and Born charges with their ground state (6 atoms, 108 k-points): 36 s on 4 vCPUs (AMD EPYC 9R45).", "pydefect, finite-size charge corrections, 19 runs: 2 to 3 s each on 4 vCPUs, summing to 42 s.", "Its runs, timed or not, include those on the perfect crystal, and any on an element, but not those behind its hull of competing phases."]}}